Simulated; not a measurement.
{"formula": "C12H12ClCuN4O4S4", "space_group": "P-1", "property": "electric field gradients and quadrupole couplings", "method": {"name": "r²SCAN+rVV10", "program": "dft", "known_error": "In our tests on 74 crystals, 83 quadrupole couplings of various elements lay typically 10% from the measured ones, and within 25% four times in five, though small ones can be far off."}, "notes": ["The gradients are for atoms at rest. Vzz is the tensor's principal value of largest size. A coupling is the size of eQVzz/h, for the isotope's tabulated quadrupole moment Q (Stone, IAEA, INDC(NDS)-0833, 2021). A site's number counts its element's sites in the structure's order.", "Our tests had no ²H, and no ¹⁴N in a molecule. Where water or a CH₃, NH₃ or NH₄ group turns, a measured coupling is an average, and can be far smaller.", "The remaining notes are on the crystal's structure and ground state.", "r²SCAN+rVV10 puts Cu's and Ag's filled d levels too high, so such a compound's gap is typically 0.6 to 1.1 eV too narrow, and can close."], "caution": "Some of these results are doubtful; see the notes after them.", "structure": {"cell": {"a": 7.433, "b": 7.532, "c": 16.018, "alpha": 95.82, "beta": 90.6, "gamma": 91.38}, "sites": [["Cu", "2i", 0.2087, 0.2487, 0.2531], ["C", "2i", 0.1255, 0.7582, 0.8626], ["C", "2i", 0.1741, 0.7594, 0.1509], ["C", "2i", 0.186, 0.9259, 0.3561], ["C", "2i", 0.2141, 0.6111, 0.3621], ["C", "2i", 0.2083, 0.7836, 0.4053], ["C", "2i", 0.215, 0.8098, 0.4931], ["C", "2i", 0.2622, 0.7035, 0.6538], ["C", "2i", 0.3164, 0.1773, 0.4945], ["C", "2i", 0.2952, 0.7763, 0.9031], ["C", "2i", 0.3111, 0.788, 0.9905], ["C", "2i", 0.3282, 0.3233, 0.0169], ["C", "2i", 0.4442, 0.7857, 0.8502], ["O", "2i", 0.1665, 0.2958, 0.6863], ["O", "2i", 0.2257, 0.0977, 0.7888], ["O", "2i", 0.3016, 0.4054, 0.816], ["O", "2i", 0.4668, 0.2221, 0.7162], ["N", "2i", -0.0108, 0.7437, 0.8264], ["N", "2i", 0.1679, 0.045, 0.3165], ["N", "2i", 0.2189, 0.4705, 0.3254], ["N", "2i", 0.4322, 0.2084, 0.1931], ["H", "2i", 0.0493, 0.7779, 0.1853], ["H", "2i", 0.1673, 0.7996, 0.6814], ["H", "2i", 0.2146, 0.6209, 0.1483], ["H", "2i", 0.2109, 0.2397, 0.4612], ["H", "2i", 0.2399, 0.3804, 0.9724], ["H", "2i", 0.278, 0.8488, 0.1807], ["H", "2i", 0.2562, 0.5837, 0.6864], ["H", "2i", 0.3787, 0.2739, 0.5421], ["H", "2i", 0.2533, 0.2284, 0.0507], ["H", "2i", 0.3899, 0.4292, 0.0599], ["H", "2i", 0.3983, 0.7611, 0.6564], ["H", "2i", 0.4179, 0.1226, 0.4513], ["S", "2i", 0.1156, 0.8172, 0.0478], ["S", "2i", 0.199, 0.6231, 0.5475], ["S", "2i", 0.2292, 1.0078, 0.5559], ["S", "2i", 0.5034, 0.7824, 0.0497], ["Cl", "2i", 0.2914, 0.2546, 0.7519]], "relaxed_in": "r²SCAN+rVV10", "starting_structure": "a measured one from the Crystallography Open Database"}, "values": {"sites": {"Cu": {"Vzz_1e21_V_per_m2": 0.53, "asymmetry": 0.92, "Vzz_axis": "towards a neighbouring N", "isotope": "63Cu", "quadrupole_coupling_size_MHz": 2.8, "highest_NQR_line_MHz": 1.58}, "C1": {"Vzz_1e21_V_per_m2": -3.16, "asymmetry": 0.07}, "C2": {"Vzz_1e21_V_per_m2": 3.48, "asymmetry": 0.1}, "C3": {"Vzz_1e21_V_per_m2": -3.13, "asymmetry": 0.05}, "C4": {"Vzz_1e21_V_per_m2": -3.12, "asymmetry": 0.07}, "C5": {"Vzz_1e21_V_per_m2": -2.63, "asymmetry": 0.49}, "C6": {"Vzz_1e21_V_per_m2": 2.13, "asymmetry": 0.69}, "C7": {"Vzz_1e21_V_per_m2": 3.48, "asymmetry": 0.11}, "C8": {"Vzz_1e21_V_per_m2": 3.12, "asymmetry": 0.04}, "C9": {"Vzz_1e21_V_per_m2": -2.58, "asymmetry": 0.51}, "C10": {"Vzz_1e21_V_per_m2": 2.06, "asymmetry": 0.74}, "C11": {"Vzz_1e21_V_per_m2": 3.18, "asymmetry": 0.05}, "C12": {"Vzz_1e21_V_per_m2": -3.13, "asymmetry": 0.04}, "O1": {"Vzz_1e21_V_per_m2": 19.7, "asymmetry": 0.01, "isotope": "17O", "quadrupole_coupling_size_MHz": 12.2, "highest_NQR_line_MHz": 3.66}, "O2": {"Vzz_1e21_V_per_m2": 19.6, "asymmetry": 0.01, "isotope": "17O", "quadrupole_coupling_size_MHz": 12.1, "highest_NQR_line_MHz": 3.63}, "O3": {"Vzz_1e21_V_per_m2": 19.6, "asymmetry": 0.01, "isotope": "17O", "quadrupole_coupling_size_MHz": 12.1, "highest_NQR_line_MHz": 3.64}, "O4": {"Vzz_1e21_V_per_m2": 19.5, "asymmetry": 0.02, "isotope": "17O", "quadrupole_coupling_size_MHz": 12.1, "highest_NQR_line_MHz": 3.62}, "N1": {"Vzz_1e21_V_per_m2": -5.0, "asymmetry": 0.74, "isotope": "14N", "quadrupole_coupling_size_MHz": 2.47, "highest_NQR_line_MHz": 2.31}, "N2": {"Vzz_1e21_V_per_m2": -4.88, "asymmetry": 0.78, "isotope": "14N", "quadrupole_coupling_size_MHz": 2.41, "highest_NQR_line_MHz": 2.28}, "N3": {"Vzz_1e21_V_per_m2": -4.9, "asymmetry": 0.78, "isotope": "14N", "quadrupole_coupling_size_MHz": 2.42, "highest_NQR_line_MHz": 2.29}, "N4": {"Vzz_1e21_V_per_m2": -4.93, "asymmetry": 0.75, "isotope": "14N", "quadrupole_coupling_size_MHz": 2.44, "highest_NQR_line_MHz": 2.28}, "H1": {"Vzz_1e21_V_per_m2": 2.72, "asymmetry": 0.06, "isotope": "2H", "quadrupole_coupling_size_MHz": 0.188, "highest_NQR_line_MHz": 0.144}, "H2": {"Vzz_1e21_V_per_m2": 2.74, "asymmetry": 0.04, "isotope": "2H", "quadrupole_coupling_size_MHz": 0.189, "highest_NQR_line_MHz": 0.144}, "H3": {"Vzz_1e21_V_per_m2": 2.81, "asymmetry": 0.05, "isotope": "2H", "quadrupole_coupling_size_MHz": 0.194, "highest_NQR_line_MHz": 0.148}, "H4": {"Vzz_1e21_V_per_m2": 2.79, "asymmetry": 0.03, "isotope": "2H", "quadrupole_coupling_size_MHz": 0.193, "highest_NQR_line_MHz": 0.146}, "H5": {"Vzz_1e21_V_per_m2": 2.73, "asymmetry": 0.04, "isotope": "2H", "quadrupole_coupling_size_MHz": 0.189, "highest_NQR_line_MHz": 0.143}, "H6": {"Vzz_1e21_V_per_m2": 2.76, "asymmetry": 0.04, "isotope": "2H", "quadrupole_coupling_size_MHz": 0.191, "highest_NQR_line_MHz": 0.145}, "H7": {"Vzz_1e21_V_per_m2": 2.7, "asymmetry": 0.05, "isotope": "2H", "quadrupole_coupling_size_MHz": 0.187, "highest_NQR_line_MHz": 0.142}, "H8": {"Vzz_1e21_V_per_m2": 2.75, "asymmetry": 0.04, "isotope": "2H", "quadrupole_coupling_size_MHz": 0.19, "highest_NQR_line_MHz": 0.145}, "H9": {"Vzz_1e21_V_per_m2": 2.79, "asymmetry": 0.03, "isotope": "2H", "quadrupole_coupling_size_MHz": 0.193, "highest_NQR_line_MHz": 0.146}, "H10": {"Vzz_1e21_V_per_m2": 2.75, "asymmetry": 0.04, "isotope": "2H", "quadrupole_coupling_size_MHz": 0.19, "highest_NQR_line_MHz": 0.144}, "H11": {"Vzz_1e21_V_per_m2": 2.8, "asymmetry": 0.05, "isotope": "2H", "quadrupole_coupling_size_MHz": 0.194, "highest_NQR_line_MHz": 0.148}, "H12": {"Vzz_1e21_V_per_m2": 2.77, "asymmetry": 0.03, "isotope": "2H", "quadrupole_coupling_size_MHz": 0.192, "highest_NQR_line_MHz": 0.145}, "S1": {"Vzz_1e21_V_per_m2": 19.6, "asymmetry": 0.99, "isotope": "33S", "quadrupole_coupling_size_MHz": 32.9, "highest_NQR_line_MHz": 18.9}, "S2": {"Vzz_1e21_V_per_m2": 19.5, "asymmetry": 0.97, "isotope": "33S", "quadrupole_coupling_size_MHz": 32.7, "highest_NQR_line_MHz": 18.7}, "S3": {"Vzz_1e21_V_per_m2": 20.2, "asymmetry": 0.85, "isotope": "33S", "quadrupole_coupling_size_MHz": 33.9, "highest_NQR_line_MHz": 18.9}, "S4": {"Vzz_1e21_V_per_m2": 20.1, "asymmetry": 0.87, "isotope": "33S", "quadrupole_coupling_size_MHz": 33.8, "highest_NQR_line_MHz": 18.9}, "Cl": {"Vzz_1e21_V_per_m2": 0.25, "asymmetry": 0.61, "isotope": "35Cl", "quadrupole_coupling_size_MHz": 0.495, "highest_NQR_line_MHz": 0.263}}}, "ground_state": {"method": "r²SCAN+rVV10", "program": "dft", "energy_above_hull_meV_per_atom": 544, "magnetic_order": "none"}, "notes_on_the_results": {"notes": ["By Löwdin's projections, Cu's d orbitals hold 9.61 electrons, and dxy + dx²−y² − (dxz + dyz)/2 − dz² is 0.00, with z along the axis of Vzz. These counts move charge from anions to cations, so they compare only between sites with like neighbours, and to about 0.03 electron. A positive imbalance makes Vzz more positive, but uneven p orbitals, which aren't counted, often outweigh it.", "Where the asymmetry is near 1, Vzz's sign and axis say little.", "The remaining notes are on the crystal's structure and ground state.", "Its volume ends 7% smaller than in the measured structure from which it began. The calculation leaves out thermal and zero-point expansion."]}, "run_times": {"this_property": ["r²SCAN+rVV10 single point with electric field gradients (76 atoms, 50 k-points): 41 s on 16 vCPUs (AMD EPYC).", "r²SCAN+rVV10 single point (76 atoms, 50 k-points): 76 s on 16 vCPUs (AMD EPYC).", "Together these used 31 vCPU-minutes."]}}